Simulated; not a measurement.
{"formula": "Sr2ScSbO6", "space_group": "P2_1/c", "property": "point defect", "of": {"defect": "Sb vacancy"}, "method": {"name": "r²SCAN supercell at one k-point, searched from several starting structures in PBEsol, corrected for its size, and set against HSE06's band edges", "program": "VASP 6.6.1, with our DFT code for the band edges and the permittivity, and pydefect 0.10.1 for the correction", "known_error": "This sort of defect wasn't checked systematically, but donors' levels deeper than 0.1 eV were 0.4 eV from measured ones on average, and anion vacancies' 0.6 eV, and localised holes were up to 0.8 eV too deep; formation energies were 0.5 eV off for Schottky and Frenkel pairs, nearly all in halides, and a like calculation of neutral oxygen vacancies was 0.8 eV off."}, "notes": ["Charges from +3 to −5 were calculated, in a supercell of 80 atoms whose images lie 11.4 Å apart. There, at one mean-value k-point, away from Γ, VASP relaxed 78 defect structures with PBEsol, and then, with r²SCAN, the best at each charge that the defect held. A relaxation stops, often at its first step in the second functional, once it is predicted to gain under 4 meV more in the first or 8 meV in the second, and that gain is counted. One that runs out of steps may have up to 50 meV left. The size correction (after Kumagai and Oba) uses a static permittivity of 18 to 21 by axis.", "The remaining notes are on the crystal's structure and ground state.", "The gap in r²SCAN is typically 20 to 30% too narrow, by our tests."], "caution": "Some of these results are doubtful; see the notes after them.", "values": {"host_band_gap_eV": 5.71, "stable_charges": [3, -1, -4, -5], "further_charges_may_be_stable": true, "transition_levels": [{"charges": "+3/-1", "above_valence_band_eV": 1.79, "below_conduction_band_eV": 3.92}, {"charges": "-1/-4", "above_valence_band_eV": 2.15, "below_conduction_band_eV": 3.56}, {"charges": "-4/-5", "above_valence_band_eV": 2.34, "below_conduction_band_eV": 3.37, "kind": "hole localised at the defect"}], "formation_energy_with_fermi_level_at_valence_band_top_eV": {"+3": 1.84, "+2": 3.88, "+1": 5.78, "0": 7.31, "-1": 9.0, "-2": 11.4, "-3": 13.69, "-4": 15.45, "-5": 17.79}, "formation_energy_with_fermi_level_in_mid_gap_eV": 3.52, "growth_for_these_energies": {"favours_the_defect": "most", "chemical_potentials_from_elements_at_0_K_eV": {"Sb": -5.2}, "in_equilibrium_with": ["O₂ gas at 1000 K and 1 bar", "solid SrSc₂O₄ from the Materials Project", "solid SrO from the Materials Project"]}, "opposite_growth": {"chemical_potentials_from_elements_at_0_K_eV": {"Sb": 0.0}, "in_equilibrium_with": ["elemental Sb"], "adds_to_formation_energy_eV": 5.2}, "unpaired_electrons": {"+3": 0, "-1": 0, "-4": 1, "-5": 0}, "capture_of_a_carrier": {"charge_before": -1, "captures": "electron", "zero_phonon_line_eV": 3.31, "relaxation_energy_eV": 2.99, "mean_phonon_energy_meV": null, "huang_rhys_factor": null, "classical_barrier_to_nonradiative_capture_eV": null, "emission_peak_if_radiative_eV": null, "emission_width_at_300_K_eV": null}}, "structure": {"cell": {"a": 5.7, "b": 5.689, "c": 9.848, "beta": 125.3}, "sites": [["Sr", "4e", 0.254, 0.0167, 0.7503], ["Sc", "2a", 0, 0, 0], ["Sb", "2d", 0.5, 0, 0.5], ["O", "4e", 0.2001, 0.0074, 0.2568], ["O", "4e", 0.2641, 0.7212, 0.0296], ["O", "4e", 0.3098, 0.2333, 0.0297]], "relaxed_in": "r²SCAN", "starting_structure": "a calculated one from the Materials Project"}, "ground_state": {"method": "r²SCAN", "program": "our DFT code", "energy_above_hull_meV_per_atom": 0, "magnetic_order": "none"}, "notes_on_the_results": {"notes": ["Aligned by the mean electrostatic potential, HSE06's valence-band top lies 0.79 eV below r²SCAN's, and its conduction-band bottom 0.44 eV above r²SCAN's, whose gap is 4.47 eV with the supercell's settings. These values leave out spin–orbit coupling, which hardly changes the ground state's gap. Unless it is said below, a deep level stays put while those edges move, so its depth changes by that edge's shift.", "The level (+3/−1) takes more than one electron at once (negative U), and there the charge +2 lies 0.24 eV higher, +1 lies 0.35 eV higher and 0 lies 0.10 eV higher. The level (−1/−4) takes more than one electron at once (negative U), and there the charge −2 lies 0.25 eV higher and −3 lies 0.39 eV higher. At the level (−4/−5) the hole is localised on a single O (one with 1 Sc and 4 Sr neighbours). Its energy is taken from the orbital that it empties, in the distorted cell with that orbital filled, since r²SCAN would spread it out, and moves with the valence-band top from r²SCAN to HSE06.", "At a charge of −5, its 6 nearest O (at first 1.98 Å away) move about 0.2 Å outwards. At a charge of −1, one O atom nearby moves 1.7 Å, and then has 2 O at 1.46 Å. At a charge of +3, one O atom nearby moves 1.8 Å, and then has 2 O at 1.46 Å, while one other O atom moves 1.8 Å, and 6 atoms have between them formed 4 O–O bonds of 1.46 Å. At a charge of −4 the defect has the localised hole. 72% of its orbital is on one O, with 8% on one Sc nearby. The O's bond to Sc, of 1.91 Å, lengthens by 0.17 Å, and its 4 bonds to Sr, of 2.41 to 2.87 Å, lengthen by between 0.04 and 0.21 Å.", "At a charge of +1 it or the atoms near it can rearrange, but the best such structure that was found misses being stable by 0.35 eV where it comes nearest: one O atom nearby moves 1.7 Å, and then has 2 O at 1.45 to 1.48 Å, while one other O atom moves 1.0 Å, and 5 atoms have between them formed 3 O–O bonds of 1.45 to 1.49 Å.", "At a charge of −1 the defect can capture an electron from the conduction-band bottom, which frees 3.31 eV. The atoms then rearrange, by 15.8 amu^½ Å in mass-weighted distance, and give 2.99 eV to phonons, so the emission peaks at 0.31 eV. Of that relaxation, 0.33 eV is the correction for the cell's size, mostly for the ions' polarisation beyond it. The motion and its forces are only those within the cell. An atom moves by 1.5 Å or more, so that distance is too long if a like site lies nearer. By the forces that set off that motion, the phonons' mean energy is 46 meV, and so the Huang–Rhys factor is 65. That makes the band 0.87 eV wide at half its height in the cold, and 1.04 eV at 300 K. The two states' parabolas cross 0.01 eV up, which is the classical barrier to capture without light. Any error in HSE06's gap passes into these energies. This capture is at the level (−1/−2), 2.40 eV above the valence-band top and 3.31 eV below the conduction-band bottom. That isn't among the levels above, since the state at a charge of −2 misses being stable by 0.25 eV where it comes nearest. In that state, with one unpaired electron and 72% of the atoms' spin on two O, one O atom nearby moves 1.3 Å, and then has 1 O at 1.40 Å. One pair of parabolas doesn't describe so long a move, so the phonons' energy, the Huang–Rhys factor and the barrier can't be trusted. By these energies so much of what the capture frees goes to phonons that it would hardly give light, so its peak and width are only for information. The electron is taken from its band's edge, though by this method it first traps itself in this crystal, by 0.66 eV, which would lower the zero-phonon line by as much. In our tests in GaN, this method's emission peaks were 0.15 to 0.9 eV too low.", "At a charge of −3 or above, the vacancy's holes can bond the anions around it in many ways. So further starting structures brought those anions together, or moved one towards the empty site. The most promising new structures, if any, were also relaxed in r²SCAN, and count where it finds them clearly lower. A still lower one isn't ruled out. At a charge of −5 the correction for the cell's size is 4.0 eV. It takes the charge as a point, and hasn't been tested here at so high a charge, so what rests on that state is less sure than usual.", "With the Fermi level at the conduction-band bottom, Sc on Sb's site and a distant vacancy of Sc together cost 2.9 eV less, so there this vacancy may turn into such a pair. By this method a hole also traps itself in the perfect crystal, by 0.47 eV, so no more than the rest of its depth binds it to the defect.", "O₂ is taken as no richer than at 1000 K and 1 bar, and all else is at 0 K. With the Fermi level less than 2.15 eV below the conduction-band bottom its energy is below zero, so it would form until it had pushed the Fermi level back.", "The size correction reaches 4.0 eV, so the energy at a charge of −3 and −5 is less sure. Only the nearest neighbours are listed, so longer bonds may be left out. HSE06 often makes so wide a gap too narrow, by a few tenths of an eV or, in the widest, by over 2 eV, so levels may lie further from one edge or both than is given, and one just inside the true gap may be missed. The edges' error also passes into the formation energies of charged states, and of those with a shallow or localised carrier."]}, "run_times": {"this_property": ["Our DFT code, r²SCAN single point (20 atoms, 36 k-points): 11 s on 4 vCPUs (Intel Xeon 6975P-C).", "Our DFT code, HSE06 single point with band energies (20 atoms, 24 k-points, bands at 3 k-points): 95 s on 16 vCPUs (Intel Xeon).", "Our DFT code, r²SCAN single point with band energies (20 atoms, 80 k-points, bands at 4 k-points): 30 s on 4 vCPUs (Intel Xeon).", "Our DFT code, r²SCAN DFPT Γ-point phonons, permittivity and Born charges with their ground state (20 atoms, 36 k-points, further k-points of its own for the field's response): 43 s on 16 vCPUs (AMD EPYC).", "pydefect, finite-size charge corrections, 98 runs: 1 to 4 s each on 4 vCPUs, summing to 4.0 min.", "Its runs, timed or not, include those on the perfect crystal, and any on an element, but not those behind its hull of competing phases."]}}